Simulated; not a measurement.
{"formula": "LuPaO4", "space_group": "P4/mmm", "property": "Bader charges", "method": {"name": "r²SCAN, with Bader's analysis of the density", "program": "our DFT code", "known_error": "In our tests on over 100 crystals, our DFT code's and VASP's mean charges of an element differed by 0.01 e in the median, and by about 0.3 e at most, in perchlorates, where our DFT code's match a calculation with all the electrons."}, "notes": ["A Bader charge is not an oxidation state: in a salt it's usually smaller, and in an alloy it also counts how the atoms share the space.", "Our own script averages the atoms' charges, and gives any maximum of the density on a bond between two like atoms of a non-metal or metalloid to those atoms.", "The values leave out spin–orbit coupling.", "The remaining notes are on the crystal's structure and ground state.", "Few compounds of Pa have been made, so a missing competing phase is likelier than usual.", "Where empty 5f levels set the gap, that in r²SCAN can be far narrower than a hybrid functional's, and we haven't tested it against measurement.", "With spin–orbit coupling a gap in r²SCAN is usually too narrow, so it needn't be nearer the real one than the gap without."], "structure": {"cell": {"a": 3.768, "c": 5.298}, "sites": [["Lu", "1a", 0, 0, 0], ["Pa", "1d", 0.5, 0.5, 0.5], ["O", "4i", 0, 0.5, 0.2556]], "relaxed_in": "r²SCAN", "starting_structure": "a calculated one from the Materials Project"}, "values": {"mean_charges_e": {"Lu": 2.26, "Pa": 2.98, "O": -1.31}, "mean_basin_volumes_Å3": {"Lu": 11.4, "Pa": 14.8, "O": 12.3}}, "ground_state": {"method": "r²SCAN", "program": "our DFT code", "energy_above_hull_meV_per_atom": 0, "magnetic_order": "none"}, "run_times": {"this_property": ["Our DFT code, r²SCAN single point with Bader charges (6 atoms, 490 k-points): 23 s on 4 vCPUs (Intel Xeon)."]}}